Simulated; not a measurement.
{"title": "On bare monoclinic ZrO₂(-111), one Zr atom takes 3 OCH₃", "sort": "removal by an acid", "process": "A model of a step in thermal atomic layer etching. Materials and reagents are varied systematically, so this pair needn't be a known or workable etch.", "surface": "bare monoclinic ZrO₂(-111). The reacting atom is one of the top Zr atoms, chosen for its low coordination. It starts with 6 O as neighbours.", "notation": "Each energy is that of its equation's right side less the left, so it's negative where energy is released. What isn't in square brackets is a gas.", "series": [{"series": "On oxides, a metal atom takes 3 OCH₃", "what_changes": "the surface", "here": "bare monoclinic ZrO₂(-111)"}, {"series": "On bare monoclinic ZrO₂(-111), one Zr atom takes 3 of an anionic ligand", "what_changes": "the ligand", "here": "OCH₃"}, {"series": "On bare monoclinic ZrO₂(-111), one Zr atom takes one OCH₃ after another", "what_changes": "their number", "here": 3}], "method": {"slab": "The slab was cut from the bulk crystal, with 3 trilayers, of which the lowest is held. Its back is bare and relaxed. For this record DFT relaxed all but the 36 held atoms of the slab's 108 (Zr₃₆O₇₂), in a periodic cell of 11.97 by 12.18 Å at 114° (1.33 nm²) that is 27.5 Å high.", "dft": "Plane-wave PAW DFT in our DFT code, with a cutoff of 570 eV (around which the plane waves fade out), the Γ point alone, Gaussian smearing of 0.02 eV and a dipole correction. Each gas is one molecule in a box, at the same cutoff. Structures were converged on r²SCAN+rVV10's own forces, to 0.03 eV/Å unless a doubt says otherwise, by our optimiser, in which a learned potential only chooses the next point. Each energy is then a single point with a search for lower electronic states, magnetic ones included. The values in HSE06-D3(BJ), rev-vdW-DF2, RPBE and ωB97M-V are such single points on r²SCAN+rVV10's structures, and not those methods' own minima or saddles. RPBE has no dispersion term, so can put a state that dispersion binds, as it does a large adsorbed molecule, far too high.", "search": "Each changed surface was searched with the potential PET-MAD-S 1.6, learned from r²SCAN without spin, with D3(BJ) added, in 576 to 912 relaxations from random starts, short hot dynamics, ligands placed anew, hops of anions and hops of protons. Only forms in which every ligand is whole and bonded to the reacting atom, and no other metal atom has moved by over 1.6 Å, were counted. Those counts include a deeper search, from new starts and with more moves of anions, for the surface with 2 OCH₃ on its Zr atom and 2 H on its O atoms and the surface with 3 OCH₃ on its Zr atom and 3 H on its O atoms. For the surface with 2 OCH₃ on its Zr atom and 2 H on its O atoms, DFT also relaxed a form that was found from another start, or on the matching slab of Hf. Molecules' shapes and spins were searched with the learned potential OrbMol-v2. DFT relaxed the lowest one or few of each, and its own lowest is given. A lower form may exist."}, "known_errors": ["This sort missed our check against whether acetylacetone etches oxide powders continuously, a little or not at all, which tests only an order. Over 9 cases, the energy of an atom's whole removal from one flat face in r²SCAN+rVV10 put 7 of 20 like pairs (35%) in the measured order, where the mark was 75% and chance gives 50%. So these energies alone don't tell which oxides an acid etches. No other acid was tested. Split afterwards, 4 of 6 pairs of one valence were right, but only 3 of the other 14. The likely reason is that these energies lack the entropy of the gas that is used up, and so favour a metal that takes more ligands.", "A search with twice the effort and another seed led DFT to a form of one of the changed surfaces over 0.1 eV lower in 11 of 46 repeated cases (by up to 1.33 eV). Those repeats were made without any deeper search. On halides, slabs with 1.5 to 2.1 times the atoms changed 12 cases' energies by 0.076 eV on average (2.1% of their mean size), and by at most 0.22. VASP, on the same structures and where it found the same total moments, changed 26 cases' energies by 0.035 eV on average (1.3% of their mean size), and by at most 0.18. A finer k-mesh changed 24 cases' energies by 0.007 eV on average (0.2% of their mean size), and by at most 0.08.", "With two or more ligands on the atom, one search alone can miss a far lower form. ", "Molecules and crystals passed our check of the changes between like cases, against measured or tabulated enthalpies, which include the vibrations that these energies lack. r²SCAN+rVV10's mean errors, with their shares of the enthalpies' mean size, were 0.17 eV (5%) for 19 sublimations of halides, 0.10 eV (9%) for 13 gaseous dimers and adducts, 0.31 eV (33%) for 9 gas reactions that each exchange two to four F for Cl (half of it from InF₃ alone) and 0.33 eV (35%) for 4 reactions that form gaseous acetylacetonates. In the first two groups its values mostly lie above the enthalpies. On r²SCAN+rVV10's structures the four shares were 4, 8, 50 and 52% in HSE06-D3(BJ); 11, 10, 39 and 46% in rev-vdW-DF2; 43, 42, 41 and 53% in RPBE; 4, 5, 35 and 24% in ωB97M-V.", "Energies are electronic ones, extrapolated to no smearing, with no zero-point, thermal or entropy terms and no spin–orbit coupling. They hold for this slab and coverage, and the slab's size wasn't varied for this case.", "These are differences between minima. No barrier was calculated, nor any decomposition of the ligands, and each gas is the one written molecule, though some would condense or form larger ones."], "values": [{"quantity": "energy to take up the last ligand from its acid", "definition": "[the surface with 2 OCH₃ on its Zr atom and 2 H on its O atoms] + CH₃OH → [the surface with 3 OCH₃ on its Zr atom and 3 H on its O atoms]", "eV": {"r²SCAN+rVV10": -1.08, "HSE06-D3(BJ)": -1.05, "rev-vdW-DF2": -0.87, "RPBE": 0.04, "ωB97M-V": -1.05}, "agreement": "The 4 methods with dispersion agree on the sign, and span 0.21 eV, or 19% of r²SCAN+rVV10's value. RPBE, without dispersion, has the opposite sign to r²SCAN+rVV10."}], "notes": ["With 2 OCH₃, 1 of the surface's own O has changed site. That state's energy includes this, on which the methods can differ much.", "With 2 OCH₃, a ligand is mainly bonded to a neighbouring Zr atom.", "In the search for the surface with 3 OCH₃ on its Zr atom and 3 H on its O atoms, the learned potential met a form 0.37 eV below its own lowest, in which a ligand was no longer bonded to the reacting atom, and which DFT didn't calculate. That form was passed over, so the state may be metastable.", "With 3 OCH₃, 2 of the surface's own O have changed site. That state's energy includes this, on which the methods can differ much."], "states": {"about": "All of these are r²SCAN+rVV10's, unless a key names another method. An atom's number is its place in the cell, and a bonded neighbour is any atom within about 1.3 times the sum of the covalent radii. A slab's gap and edges are those of the whole thin slab at its k-points, surface states and underside included, so they aren't the material's own. The dipole is the whole cell's, and is positive where its positive end is on top. Numbers differ from state to state. Positions are those of the reacting atom, its ligands and their bonded neighbours, or of the atoms around a vacancy, with the vacuum along +z.", "each": [{"state": "the starting surface", "formula": "Zr₃₆O₇₂", "bonded_neighbours_Å": {"Zr99": "O106 1.98, O75 2.00, O96 2.13, O78 2.26, O105 2.27, O102 2.28"}, "bonds_that_tie_it_to_the_surface_Å": {"Zr99": [1.98, 2.0, 2.13, 2.26, 2.27, 2.28]}, "bader_charges_e": {"Zr99": 2.65}, "gap_eV": {"r²SCAN+rVV10": 4.17, "HSE06-D3(BJ)": 5.26}, "band_edges_from_the_vacuum_eV": {"r²SCAN+rVV10": {"highest_filled": -6.88, "lowest_empty": -2.71}, "HSE06-D3(BJ)": {"highest_filled": -7.57, "lowest_empty": -2.31}}, "dipole_e_Å": 0.0, "positions_Å": "O75 -0.26 2.79 12.31; O78 -3.07 3.64 12.66; O96 0.11 5.24 13.88; Zr99 -1.19 3.55 13.91; O102 -2.42 1.66 14.27; O105 -2.34 5.45 14.36; O106 0.34 2.67 14.81"}, {"state": "the surface with 2 OCH₃ on its Zr atom and 2 H on its O atoms", "formula": "Zr₃₆C₂H₈O₇₄", "other_starts_relaxed_by_dft_lie_higher_by_eV": [0.02, 0.04, 0.19, 0.43, 0.46, 0.71, 0.79], "bonded_neighbours_Å": {"Zr99": "O75 2.02, O78 2.09, O105 2.17, O96 2.20, O102 2.21, O114 2.21, O109 2.68", "H119": "O79 0.96", "H120": "O107 0.96"}, "bonds_that_tie_it_to_the_surface_Å": {"Zr99": [2.02, 2.09, 2.17, 2.2, 2.21]}, "ligands'_bonds_to_metal_atoms_Å": ["OCH₃: O109–Zr84 2.48, O109–Zr89 2.16, O109–Zr99 2.68", "OCH₃: O114–Zr82 2.20, O114–Zr99 2.21"], "rise_from_its_starting_place_Å": -0.02, "bader_charges_e": {"Zr99": 2.69, "O109": -1.26, "O114": -1.26, "sum over the ligands": -1.41}, "gap_eV": {"r²SCAN+rVV10": 4.12, "HSE06-D3(BJ)": 5.21}, "dipole_e_Å": 0.56}, {"state": "the surface with 3 OCH₃ on its Zr atom and 3 H on its O atoms", "formula": "Zr₃₆C₃H₁₂O₇₅", "other_starts_relaxed_by_dft_lie_higher_by_eV": [0.03, 0.07, 1.05, 1.05, 1.11, 1.15], "bonded_neighbours_Å": {"Zr99": "O111 2.04, O96 2.08, O105 2.14, O75 2.15, O116 2.22, O78 2.24, O121 2.49", "H109": "O108 0.96", "H110": "O106 0.96", "H126": "O102 0.98"}, "bonds_that_tie_it_to_the_surface_Å": {"Zr99": [2.08, 2.14, 2.15, 2.24]}, "ligands'_bonds_to_metal_atoms_Å": ["OCH₃: O111–Zr99 2.04", "OCH₃: O116–Zr82 2.12, O116–Zr99 2.22", "OCH₃: O121–Zr89 2.39, O121–Zr92 2.28, O121–Zr99 2.49"], "rise_from_its_starting_place_Å": 0.14, "bader_charges_e": {"Zr99": 2.69, "O111": -1.21, "O116": -1.25, "O121": -1.25, "sum over the ligands": -2.06}, "gap_eV": {"r²SCAN+rVV10": 4.04, "HSE06-D3(BJ)": 5.2}, "band_edges_from_the_vacuum_eV": {"r²SCAN+rVV10": {"highest_filled": -6.1, "lowest_empty": -2.06}, "HSE06-D3(BJ)": {"highest_filled": -6.87, "lowest_empty": -1.67}}, "dipole_e_Å": 0.5, "positions_Å": "O75 -0.25 2.68 12.44; O78 -2.92 3.61 12.66; Zr82 1.52 1.78 13.23; Zr89 -4.32 2.20 13.47; Zr92 -1.72 -0.45 13.60; O96 0.19 5.34 14.01; Zr99 -1.17 3.77 14.05; O102 -4.20 3.69 15.01; O105 -2.29 5.59 14.21; O106 2.93 6.90 15.21; O108 -5.32 6.30 14.96; H109 -5.41 5.58 15.59; H110 2.48 7.64 15.63; O111 -1.64 3.78 16.04; C112 -1.59 4.85 16.94; H113 -0.66 5.43 16.82; H114 -2.43 5.54 16.79; H115 -1.62 4.48 17.97; O116 0.61 2.74 14.89; C117 1.20 3.11 16.12; H118 2.08 2.49 16.30; H119 0.48 2.98 16.93; H120 1.51 4.16 16.11; O121 -2.26 1.58 14.49; C122 -2.24 1.12 15.85; H123 -1.23 1.23 16.27; H124 -2.93 1.68 16.47; H125 -2.56 0.06 15.91; H126 -3.41 3.71 15.59"}, {"state": "CH₃OH", "formula": "CH₄O", "bonded_neighbours_Å": {"H1": "O2 0.96"}, "bader_charges_e": {"H1": 0.56, "O2": -1.11}}]}, "run_times": ["r²SCAN+rVV10 relaxation in our DFT code, with the learned potential PET-MAD choosing the steps, 16 runs (108 to 126 atoms): 32 to 158 s each on 16 vCPUs (AMD EPYC, Intel Xeon).", "r²SCAN+rVV10 single point in our DFT code, with a search for lower electronic states, 16 runs (108 to 126 atoms): 66 to 309 s each on 16 vCPUs (AMD EPYC, Intel Xeon).", "search for low forms with the learned potential PET-MAD and D3(BJ), 6 runs (111 to 126 atoms): 1,093 to 6,162 s each on 16 vCPUs (AMD EPYC, Intel Xeon).", "search for low forms with the learned potential PET-MAD and D3(BJ), 2 runs (108 to 111 atoms): 1,792 to 2,085 s each on 32 vCPUs (AMD EPYC, Intel Xeon).", "rev-vdW-DF2 single point in our DFT code, with a search for lower electronic states, 3 runs (108 to 126 atoms): 32 to 116 s each on 16 vCPUs (AMD EPYC, Intel Xeon).", "RPBE single point in our DFT code, with a search for lower electronic states, 3 runs (108 to 126 atoms): 24 to 70 s each on 16 vCPUs (AMD EPYC, Intel Xeon).", "HSE06-D3(BJ) single point in our DFT code, with a search for lower electronic states (108 atoms): 20 s on one H200.", "ωB97M-V single point in our DFT code, with a search for lower electronic states (108 atoms): 36 s on one H200.", "HSE06-D3(BJ) single point in our DFT code, with a search for lower electronic states (120 atoms): 20 s on one H100.", "ωB97M-V single point in our DFT code, with a search for lower electronic states (120 atoms): 50 s on one H100.", "HSE06-D3(BJ) single point in our DFT code, with a search for lower electronic states (126 atoms): 698 s on 16 vCPUs (Intel Xeon).", "ωB97M-V single point in our DFT code, with a search for lower electronic states (126 atoms): 1,770 s on 16 vCPUs (Intel Xeon).", "search for a molecule's low forms with the learned potential OrbMol-v2 (6 atoms): 9 s on 8 vCPUs (Intel Xeon).", "r²SCAN+rVV10 relaxation of a molecule in our DFT code, with the learned potential OrbMol-v2 choosing the steps (6 atoms): 14 s on 16 vCPUs (AMD EPYC).", "r²SCAN+rVV10 single point of a molecule in our DFT code, with a search for lower electronic states (6 atoms): 38 s on 8 vCPUs (AMD EPYC).", "rev-vdW-DF2 single point of a molecule in our DFT code, with a search for lower electronic states (6 atoms): 20 s on 8 vCPUs (AMD EPYC).", "RPBE single point of a molecule in our DFT code, with a search for lower electronic states (6 atoms): 15 s on 8 vCPUs (AMD EPYC).", "HSE06-D3(BJ) single point of a molecule in our DFT code, with a search for lower electronic states (6 atoms): 24 s on 8 vCPUs (AMD EPYC).", "ωB97M-V single point of a molecule in our DFT code, with a search for lower electronic states (6 atoms): 80 s on 8 vCPUs (AMD EPYC)."]}